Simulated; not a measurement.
{"material": "amorphous Si₆₀Na₃₃B₇ oxide", "nominal_atomic_percent": {"B": 2.83, "Na": 13.36, "O": 59.51, "Si": 24.29}, "how_its_cells_were_made": "The learned potential PET-MAD-S 1.6 cooled 6 melts of about 99 atoms (starting temperature 3900 to 4300 K) at 110 to 120 K/ps, with its pressure corrected to DFT's, to 45% of their starting temperature, and then to 300 K in a few ps. VASP, in r²SCAN+rVV10 without spin, then relaxed each glass's atoms and volume at 0 K. Springs kept the hot anions from pairing. So fast a quench leaves more disorder than a real glass has, and the composition may really crystallise or unmix.", "cell": "Number 2 of 6. One cell's values scatter about the glass's.", "atoms_in_the_cell": {"B": 3, "Na": 13, "O": 59, "Si": 24}, "structure": {"method": "A learned potential's quench, last relaxed in r²SCAN+rVV10 by our DFT code.", "cubic_cell_side_angstrom": 11.248, "positions_angstrom": {"B": [[1.12, 6.09, 4.46], [9.22, 10.39, 2.3], [10.87, 2.64, 6.17]], "Na": [[5.8, 2.97, 2.04], [0.88, 6.76, 1.24], [2.43, 3.13, 4.52], [5.45, 0.72, 10.83], [8.7, 5.69, 7.17], [7.61, 1.53, 7.95], [1.1, 9.16, 4.03], [1.11, 0.54, 6.94], [1.19, 6.16, 8.68], [0.19, 1.36, 3.17], [3.55, 0.46, 3.69], [6.77, 3.7, 9.89], [9.68, 6.97, 9.59]], "O": [[9.15, 2.69, 0.75], [5.48, 1.87, 8.87], [4.08, 9.61, 7.33], [0.5, 7.7, 10.25], [3.09, 0.61, 8.37], [7.12, 5.94, 2.93], [6.86, 9.74, 6.72], [8.46, 7.83, 7.9], [4.92, 10.29, 4.98], [8.9, 0.52, 10.55], [0.53, 4.81, 4.32], [3.77, 2.89, 0.18], [8.3, 9.54, 1.76], [9.48, 0.38, 1.84], [10.56, 5.17, 8.27], [2.29, 10.39, 5.53], [3.14, 3.13, 8.78], [6.57, 4.67, 0.66], [8.51, 3.49, 8.52], [1.33, 9.86, 0.33], [1.83, 4.48, 10.52], [2.56, 10.01, 2.66], [7.52, 10.54, 4.36], [2.4, 2.06, 2.48], [3.74, 8.87, 0.51], [9.84, 3.48, 3.12], [6.98, 1.25, 1.03], [9.88, 3.55, 5.73], [3.65, 8.01, 5.42], [6.2, 3.64, 6.13], [0.45, 2.01, 5.34], [6.97, 6.08, 5.56], [7.61, 7.2, 0.62], [10.86, 2.49, 7.54], [8.67, 10.53, 8.32], [5.03, 7.58, 9.71], [3.35, 0.31, 0.64], [8.14, 8.01, 4.2], [4.28, 5.15, 9.93], [6.38, 1.03, 5.97], [0.1, 4.13, 1.08], [4.07, 2.17, 6.55], [4.36, 5.48, 5.66], [1.8, 6.15, 5.72], [9.87, 9.95, 3.45], [6.3, 9.34, 0.07], [9.36, 9.51, 6.01], [5.81, 5.68, 7.86], [4.93, 2.36, 4.08], [4.59, 10.19, 9.71], [10.76, 3.17, 9.95], [9.3, 5.72, 4.48], [1.07, 7.0, 3.54], [1.35, 1.99, 0.05], [2.1, 9.49, 9.05], [3.38, 6.62, 7.8], [8.83, 9.09, 10.54], [9.1, 5.32, 1.33], [10.95, 10.23, 9.58]], "Si": [[4.07, 1.93, 8.17], [3.63, 9.61, 5.77], [6.38, 10.71, 5.51], [0.89, 9.23, 10.14], [10.22, 4.39, 4.41], [2.7, 1.8, 0.96], [4.9, 8.9, 10.64], [3.42, 10.29, 8.6], [10.1, 3.66, 8.52], [5.39, 2.31, 5.57], [2.74, 10.06, 1.12], [9.81, 3.9, 1.55], [8.73, 9.46, 4.53], [7.49, 5.73, 1.33], [3.32, 3.88, 10.19], [8.51, 1.21, 0.74], [8.33, 9.26, 7.3], [7.86, 6.43, 4.25], [9.37, 10.43, 9.78], [3.28, 6.62, 6.13], [7.75, 8.77, 0.46], [5.82, 5.19, 6.29], [0.66, 3.41, 10.97], [4.63, 6.29, 8.82]]}}, "density": {"method": "The volume that VASP's r²SCAN+rVV10 gave after the learned potential's quench.", "known_error": "It was 4% from the measured density (root mean square) in 45 oxide glasses and dense films.", "g_per_cm3": 2.27}, "thermal_conductivity": {"method": "Calculated by the harmonic theory of Allen and Feldman, in r²SCAN+rVV10 without spin, by our plane-wave PAW DFT code. That relaxed the cell's atoms again at its volume, to 0.003 eV/Å, and found its force constants by perturbation theory, at 500 eV and Γ. They were interpolated to 4×4×4 wavevectors, with the long-ranged forces of the Born charges. A mode's diffusivity sums its couplings to the others by the heat flux, and we gave that sum's delta function a Gaussian's standard deviation of 1.3 meV, which is four spacings of the lower half of the modes. The modes have Bose–Einstein statistics, and the structure is frozen at every temperature. Anharmonicity, the long free paths of sound waves, any electrons' heat and a film's interfaces are left out.", "known_error": "It usually reads low, and it failed its check on films. For about 55 bulk oxide glasses at room temperature, it gave a median 0.8 of the measured value, and 0.65 to 1.1 for eight in ten. About a quarter of those were measured as diffusivities, which we multiplied by our own heat capacities. For 19 oxide and nitride films the median was 0.8 too, but that range was 0.5 to 1.6, and it predicted the changes between one laboratory's films no better than assuming none. In–Zn and In–Ga–Zn oxides read 0.45 to 0.75, and no oxide of Hf or Zr could be checked. Other temperatures are nearly unchecked, and the cold values can be much lower still, as Si₃N₄'s was at 100 K.", "cautions": ["Some of these results are doubtful; see the notes after them."], "at_300_k_w_per_m_k": 0.844, "along_x_y_and_z_at_300_k_w_per_m_k": [0.769, 0.902, 0.861], "by_temperature_w_per_m_k": {"100 K": 0.472, "150 K": 0.622, "200 K": 0.722, "250 K": 0.792, "300 K": 0.844, "400 K": 0.916, "500 K": 0.962, "600 K": 0.992}, "notes_on_the_results": {"cautions": ["In this cell, some interpolated modes away from Γ are imaginary, and are left out."]}}, "dielectric_response": {"method": "Perturbation theory in r²SCAN+rVV10 by our DFT code, on a shifted 2×2×2 mesh, with the ions' part from the harmonic modes at Γ. One soft mode can dominate that part in a cell.", "known_error": "These weren't themselves checked against measurements. In 356 oxide cells both constants were a median 2% above those of a method in VASP, whose static constant erred by about 25% against measured oxides. That one was 1.6 to 1.8 times too high for five of nine films with much La or Zr, and only 0.4 to 0.6 of the four highest measured constants, those of Nb₂O₅, SrTa₂O₆, LaLuO₃ and a bismuth borate.", "electronic_dielectric_constant": 2.18, "static_dielectric_constant": 5.96, "mean_born_charges_e": {"B": 2.01, "Na": 1.07, "O": -1.59, "Si": 3.07}}, "run_times": ["r²SCAN+rVV10 relaxation, perturbation theory with a field and Allen–Feldman sums in our DFT code (99 atoms): 430 s on 16 vCPUs (AMD EPYC)."]}